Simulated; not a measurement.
{"formula": "C6H8N2O", "space_group": "P2_1/c", "property": "Bader charges", "method": {"name": "r²SCAN+rVV10, with Bader's analysis of the density", "program": "our DFT code", "known_error": "In our tests on over 100 crystals, our DFT code's and VASP's mean charges of an element differed by 0.01 e in the median, and by about 0.3 e at most, in perchlorates, where our DFT code's match a calculation with all the electrons."}, "notes": ["Sites are numbered by element in the order of the structure's list, and are given only where an element's atoms differ by 0.05 e or more.", "A Bader charge is not an oxidation state: in a salt it's usually smaller, and in an alloy it also counts how the atoms share the space.", "Our own script averages the atoms' charges, and gives any maximum of the density on a bond between two like atoms of a non-metal or metalloid to those atoms.", "The remaining notes are on the crystal's structure and ground state.", "In a crystal of molecules, the gap in r²SCAN+rVV10 was typically 35 to 45% narrower than by G₀W₀ in our tests."], "values": {"mean_charges_e": {"C": 0.5, "H": 0.11, "O": -1.25, "N": -1.33}, "charges_of_unlike_sites_e": {"C1": -0.01, "C2": 1.42, "C3": 0.65, "C4": 0.42, "C5": 0.53, "C6": -0.02, "H1": 0.04, "H2": 0.54, "H3": 0.04, "H4": 0.04, "H5": 0.06, "H6": 0.01, "H7": 0.14, "H8": 0.06, "N1": -1.37, "N2": -1.29}, "mean_basin_volumes_Å3": {"C": 8.6, "H": 5.9, "O": 18.1, "N": 15.0}}, "structure": {"cell": {"a": 3.775, "b": 14.479, "c": 10.938, "beta": 94.6}, "sites": [["C", "4e", 0.0836, 0.0727, 0.3882], ["C", "4e", 0.0897, 0.0653, 0.1596], ["C", "4e", 0.1761, 0.1164, 0.272], ["C", "4e", 0.3534, 0.1912, 0.0583], ["C", "4e", 0.4205, 0.2367, 0.1673], ["C", "4e", 0.4134, 0.6698, 0.8228], ["H", "4e", 0.1527, 0.1183, 0.4655], ["H", "4e", 0.1457, 0.0713, 0.9739], ["H", "4e", 0.1994, 0.5564, 0.1164], ["H", "4e", 0.2222, 0.0068, 0.4022], ["H", "4e", 0.1942, 0.6688, 0.7514], ["H", "4e", 0.3108, 0.6496, 0.9092], ["H", "4e", 0.4168, 0.2186, 0.9702], ["H", "4e", 0.3953, 0.1178, 0.703], ["O", "4e", 0.0687, 0.0106, 0.8439], ["N", "4e", 0.1944, 0.1071, 0.0567], ["N", "4e", 0.3322, 0.1971, 0.2739]], "relaxed_in": "r²SCAN+rVV10", "starting_structure": "a measured one from the Crystallography Open Database"}, "ground_state": {"method": "r²SCAN+rVV10", "program": "our DFT code", "energy_above_hull_meV_per_atom": 159, "magnetic_order": "none"}, "notes_on_the_results": {"notes": ["The remaining notes are on the crystal's structure and ground state.", "Its volume ends 9% smaller than in the measured structure from which it began. The calculation leaves out thermal and zero-point expansion."]}, "run_times": {"this_property": ["Our DFT code, r²SCAN+rVV10 single point with Bader charges (68 atoms, 72 k-points): 45 s on 16 vCPUs (Intel Xeon)."]}}